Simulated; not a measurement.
{"formula": "Y2MgSi2", "space_group": "P4/mbm", "property": "surface energy and work function", "of": {"face": "(1 0 0)", "termination": "half a plane of Mg, with Si at 0.84 Å beneath it as cut"}, "method": {"name": "r²SCAN on a slab", "program": "dft", "known_error": "In our r²SCAN tests, work functions were 0.2 eV too low on average and up to 0.7 (37 faces of 16 crystals), and five elements' mean surface energies within 21% of measurement; compounds' are untested."}, "notes": ["The surface stress is rough: in our test on one face of a metal, it went from 0.8 to 1.9 N/m with the mesh and the thickness.", "The cut leaves half of one plane on each side, and a face that ends in a whole plane can have very different values.", "The slab is bare and stoichiometric. A learned potential (PET-OMat) chose its cut and starting positions, from which r²SCAN relaxed it. A reconstruction may have been missed, and no other thickness was tried."], "structure": {"cell": {"a": 7.182, "c": 4.22}, "sites": [["Y", "4g", 0.1788, 0.6788, 0], ["Mg", "2b", 0, 0, 0.5], ["Si", "4h", 0.3826, 0.8826, 0.5]], "relaxed_in": "r²SCAN", "starting_structure": "a calculated one from the Materials Project", "slab": {"atoms": 40, "thickness_A": 14.4, "surface_cell": {"a": 4.22, "b": 14.36, "gamma": 90.0}}}, "values": {"surface_energy_J_per_m2": 1.42, "work_function_eV": 3.86, "tensile_surface_stress_averaged_over_directions_N_per_m": 0.7, "outer_atoms_move_out_from_slab_middle_A": {"Mg": -0.09}}, "ground_state": {"method": "r²SCAN", "program": "dft", "energy_above_hull_meV_per_atom": 0, "magnetic_order": "none"}, "notes_on_the_results": {"notes": ["The cut breaks 13.2 Y–Mg (3.38 Å), 13.2 Y–Si (3.03 Å), 6.6 Mg–Si (2.87 Å), 3.3 Si–Si (2.39 Å) and 3.3 Y–Y (3.63 Å) bonds per nm², for the two new faces together.", "Another cut of this face gives 1.42 J/m², as the mean of its two sides."]}, "run_times": {"this_property": ["The learned potential PET-OMat, first guess at the structure, which DFT may not use (10 atoms): 11 s on 4 vCPUs (AMD EPYC).", "The learned potential PET-OMat, screening and relaxations of candidate slabs, 3 runs (at most 112 atoms): from 32 s (1 face) to 1.9 min (12 faces) on 16 vCPUs, summing to 3.0 min.", "r²SCAN relaxation in a fixed cell, 5 runs (cell with vacuum): from 36 s (20 atoms, 54 k-points, 5 steps) to 1.8 min (40 atoms, 24 k-points, 5 steps) on 16 vCPUs, summing to 5.2 min.", "r²SCAN single point, 9 runs: from 17 s (10 atoms, 1,040 k-points) to 93 s (40 atoms, 40 k-points, cell with vacuum) on 16 vCPUs (Intel Xeon), summing to 7.2 min.", "Together these used 4.1 vCPU-hours.", "These runs were for 5 cuts of its faces together."]}}